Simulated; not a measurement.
{"material": "amorphous SiO₂/largely crystalline HfO₂ with an oxide layer of 50% Mg and 50% Sc", "family": "dipole layers between amorphous silica and largely crystalline hafnia", "design": {"dopant": "Sc", "codopant": "Mg", "share": 50}, "added_cations_1e14_per_cm2": {"Mg": 3.63, "Sc": 3.63}, "method": "Learned potentials made this structure. NEP89 quenched the two films, and PET-MAD relaxed them, and then, with every mass set to 25 u, melted the middle of the stack at 5000 K, held it at 3200 K for 4.5 ps, cooled it to 1400 K in 9 ps and then to 100 K, and relaxed it. r²SCAN at 500 eV (PAW, Γ point, dipole correction) then relaxed it for up to 12 steps, towards 0.12 eV/Å. Atoms tagged 0 stayed where the potentials put them, and those tagged 2 moved as one body. The undoped stacks' and crystalline oxides' values were calculated beforehand in the DFT code, with the same PAW files. A threshold shift is the vacuum step of a blank, which is the same stack with a layer of HfO₂, less this stack's.", "check_against_measurements": "This method missed its check: for six elements, differences between mean shifts were 0.32 V off, where 0.25 was allowed and predicting no change gives 0.44. That supports a large change's direction, and not its size. The other quantities are unchecked. Measured with Sc alone, in other stacks: −0.05 V for a whole film of its oxide, with fixed charge taken out (Adachi et al., ECS Transactions 11(4), 157, 2007).", "limits": "There is no silicon channel, gate metal or fixed charge, and the layer was put at the interface by hand. The potentials have no explicit long-range electrostatics. PET-MAD's energies favour large dipoles more than r²SCAN's do, so it probably exaggerates differences between layers. The slab's free faces can set its gap. The melt's height is fixed by an assumed volume for each oxide, which the added thickness mostly repeats.", "note": "This is one small glass. Its step scatters from glass to glass by 0.6 to 1.2 V, depending on the layer, so only the mean of many is a prediction. A state's shares are as the DFT code divides it among the atoms, and another division would give other shares.", "zero_of_the_shifts": "The blank only adds HfO₂ to HfO₂, which should shift nothing, yet its vacuum step lies 0.26 ± 0.05 V from that of the stack with no layer, for an unknown cause. So the zero of these shifts is unsure by about that much, and those from the blank were mostly more negative than the measured ones.", "threshold_shift_of_all_cells_V": {"mean": -0.277, "standard_error": 0.072, "cells": 128, "mean_from_the_stack_with_no_layer": -0.012}, "r2SCAN": {"vacuum_step_hafnia_less_silica_eV": -1.378, "slab_gap_eV": 4.435, "highest_filled_state_shares": {"Si": 0.04, "O": 0.94, "Hf": 0.0, "Sc": 0.0, "Mg": 0.01}, "lowest_empty_state_shares": {"Si": 0.0, "O": 0.4, "Hf": 0.6, "Sc": 0.0, "Mg": 0.0}, "threshold_shift_V": -0.539, "largest_force_left_eV_per_angstrom": 0.099, "dopants": {"Mg": {"effective_coordination_number": 4.83, "oxygen_bond_angstrom": 2.03, "share_of_its_oxygens_on_Si": 0.47, "share_of_its_oxygens_on_Hf": 0.4}, "Sc": {"effective_coordination_number": 4.04, "oxygen_bond_angstrom": 1.996, "share_of_its_oxygens_on_Si": 0.23, "share_of_its_oxygens_on_Hf": 0.62}}, "Si_O_Si_bridges": 44, "oxygens_on_one_Si": 8, "O_O_bonds": 0}, "structure_from_the_learned_potentials": {"cell_angstrom": [10.5, 10.5, 28.0], "elements": "Si Si O O Si O Si O O O O O Si O O O Si O O O O Si O O Si O O O O O Si O O O O O O Si O O Si O O O Si O O O O O O Si O Si O O O Si O Si Si O Si Si Si Si Si O Si O Si O O O O Hf O Hf O O Hf O O Hf Hf Hf O Hf Hf O Hf O O O O O O O O Hf Hf O O O Hf Hf O Hf O O O O O Hf O O Hf Hf O O O Hf O O O O O Hf O O O Hf Hf O O O O Hf Hf Hf O O O O Sc O Mg O Mg Sc O Mg O O Sc O Sc Mg O O O O", "tags": "111011001010100101001111001110011000111011100111001000000111101000000110222122221111121121111222212122212212221121122211112111211122212211212121111111111111111111", "positions_angstrom": [[0.563, 6.002, 10.02], [9.614, 4.881, 12.28], [9.878, 7.124, 9.778], [8.092, 8.083, 7.552], [0.27, 3.043, 8.84], [7.439, 7.167, 10.614], [3.524, 4.917, 7.577], [3.116, 3.634, 6.633], [0.627, 1.008, 12.448], [4.098, 6.416, 5.086], [4.287, 3.278, 11.219], [0.769, 2.7, 5.656], [1.24, 0.501, 13.933], [2.774, 8.664, 6.056], [2.64, 6.227, 7.218], [7.581, 1.361, 9.556], [5.498, 5.743, 5.718], [0.482, 4.609, 9.196], [1.29, 6.825, 5.13], [4.812, 10.078, 5.65], [3.609, 0.657, 10.584], [4.491, 4.711, 10.422], [0.39, 5.62, 11.594], [1.5, 9.788, 9.88], [6.309, 0.128, 5.844], [5.06, 5.32, 7.224], [1.258, 9.434, 13.605], [4.028, 6.039, 11.219], [3.543, 4.523, 9.127], [6.863, 2.955, 7.287], [2.055, 2.389, 6.613], [5.202, 2.07, 9.08], [2.103, 7.752, 12.042], [10.346, 6.828, 7.471], [1.585, 2.335, 8.171], [8.13, 5.674, 8.565], [10.05, 3.369, 12.627], [7.396, 0.735, 11.05], [3.822, 8.518, 10.157], [6.619, 6.899, 5.662], [10.054, 2.014, 11.769], [10.377, 2.256, 10.197], [4.207, 3.95, 15.557], [3.594, 10.123, 8.085], [2.75, 7.057, 5.825], [8.414, 4.791, 11.167], [6.062, 4.882, 10.067], [7.387, 9.64, 11.191], [6.418, 1.572, 5.084], [9.166, 7.465, 5.23], [8.59, 1.338, 11.932], [3.431, 10.082, 6.478], [10.021, 4.987, 5.719], [7.791, 7.989, 5.944], [2.642, 0.963, 6.114], [6.151, 4.342, 5.11], [6.517, 0.387, 7.429], [3.008, 7.272, 10.82], [1.977, 6.666, 9.729], [3.051, 9.891, 9.622], [4.695, 1.83, 10.589], [9.66, 3.036, 7.64], [7.494, 5.622, 10.106], [9.029, 7.041, 8.391], [10.364, 6.546, 5.86], [6.956, 3.012, 5.654], [6.589, 1.735, 8.314], [8.534, 3.008, 5.257], [9.867, 3.431, 6.065], [9.302, 5.703, 13.615], [7.985, 8.216, 11.783], [7.341, 9.453, 5.391], [5.932, 7.434, 22.909], [8.324, 9.183, 20.902], [3.124, 0.434, 22.857], [5.102, 3.926, 17.344], [5.603, 2.184, 21.098], [9.741, 0.43, 21.387], [5.932, 0.434, 22.91], [3.075, 9.185, 20.9], [0.696, 7.779, 16.741], [4.039, 2.063, 17.25], [1.401, 4.046, 15.394], [2.76, 2.206, 18.838], [0.378, 3.961, 17.094], [7.076, 9.183, 22.487], [1.746, 7.679, 18.754], [8.276, 2.072, 18.721], [4.49, 7.434, 21.383], [4.669, 9.15, 17.346], [2.992, 9.286, 18.693], [0.372, 0.807, 15.235], [9.123, 5.328, 16.901], [5.603, 5.683, 21.097], [3.074, 2.185, 20.9], [0.682, 0.431, 22.913], [3.074, 5.687, 20.9], [6.455, 5.334, 17.988], [8.372, 3.935, 22.861], [8.302, 5.769, 18.728], [1.828, 5.681, 22.488], [5.932, 3.935, 22.911], [0.353, 9.182, 21.1], [7.223, 0.14, 18.288], [7.077, 5.683, 22.488], [1.827, 2.182, 22.487], [9.558, 2.216, 17.235], [7.077, 2.183, 22.488], [0.682, 3.932, 22.915], [3.123, 3.934, 22.856], [5.616, 0.694, 15.4], [4.238, 7.403, 19.286], [8.324, 2.185, 20.903], [5.496, 7.266, 17.598], [9.613, 7.715, 15.41], [3.124, 7.434, 22.859], [9.74, 7.432, 21.388], [4.491, 3.935, 21.383], [4.303, 0.479, 19.231], [9.139, 3.944, 19.223], [3.935, 5.878, 17.239], [2.621, 5.845, 18.833], [0.352, 5.682, 21.101], [5.902, 1.263, 11.624], [1.585, 3.995, 18.857], [9.539, 7.331, 19.25], [0.352, 2.182, 21.102], [5.486, 0.598, 17.365], [4.157, 3.928, 19.164], [1.585, 2.212, 17.14], [0.684, 7.432, 22.912], [1.829, 9.18, 22.486], [9.74, 3.931, 21.388], [9.817, 9.284, 17.345], [8.373, 7.434, 22.862], [8.373, 0.432, 22.86], [4.444, 9.264, 13.632], [8.524, 9.16, 18.822], [4.492, 0.435, 21.384], [0.412, 0.52, 17.258], [5.602, 9.185, 21.097], [6.554, 2.532, 17.744], [8.324, 5.686, 20.902], [1.588, 7.195, 15.021], [4.704, 0.62, 13.728], [2.754, 1.183, 14.118], [2.762, 2.564, 15.561], [1.278, 5.844, 17.223], [0.051, 7.553, 13.651], [2.835, 5.55, 15.416], [6.478, 7.128, 15.814], [2.788, 8.18, 13.808], [7.156, 7.688, 18.579], [7.268, 7.694, 13.135], [5.572, 7.703, 14.112], [9.55, 0.498, 19.271], [8.346, 6.363, 15.261], [0.775, 9.313, 11.58], [4.008, 6.602, 14.203], [1.875, 9.452, 16.875], [1.729, 0.427, 18.936], [9.56, 8.413, 12.105]]}, "structure_after_r2SCAN": {"cell_angstrom": [10.5, 10.5, 28.0], "elements": "Si Si O O Si O Si O O O O O Si O O O Si O O O O Si O O Si O O O O O Si O O O O O O Si O O Si O O O Si O O O O O O Si O Si O O O Si O Si Si O Si Si Si Si Si O Si O Si O O O O Hf O Hf O O Hf O O Hf Hf Hf O Hf Hf O Hf O O O O O O O O Hf Hf O O O Hf Hf O Hf O O O O O Hf O O Hf Hf O O O Hf O O O O O Hf O O O Hf Hf O O O O Hf Hf Hf O O O O Sc O Mg O Mg Sc O Mg O O Sc O Sc Mg O O O O", "tags": "111011001010100101001111001110011000111011100111001000000111101000000110222122221111121121111222212122212212221121122211112111211122212211212121111111111111111111", "positions_angstrom": [[0.603, 6.022, 9.946], [9.635, 5.016, 12.266], [9.882, 7.116, 9.772], [8.092, 8.083, 7.552], [0.285, 3.102, 8.81], [7.438, 7.291, 10.542], [3.524, 4.917, 7.577], [3.116, 3.634, 6.633], [0.614, 1.223, 12.325], [4.098, 6.416, 5.086], [4.267, 3.366, 11.221], [0.769, 2.7, 5.656], [1.19, 0.786, 13.835], [2.774, 8.664, 6.056], [2.64, 6.227, 7.218], [7.562, 1.352, 9.56], [5.498, 5.743, 5.718], [0.583, 4.676, 9.045], [1.29, 6.825, 5.13], [4.812, 10.078, 5.65], [3.576, 0.768, 10.546], [4.455, 4.815, 10.442], [0.466, 5.532, 11.489], [1.478, 9.894, 9.827], [6.309, 0.128, 5.844], [5.06, 5.32, 7.224], [1.258, 9.721, 13.508], [3.952, 6.126, 11.242], [3.533, 4.575, 9.138], [6.863, 2.955, 7.287], [2.055, 2.389, 6.613], [5.204, 2.14, 9.055], [1.978, 7.853, 12.056], [10.346, 6.828, 7.471], [1.585, 2.335, 8.171], [8.13, 5.674, 8.565], [9.898, 3.483, 12.693], [7.343, 0.804, 11.073], [3.78, 8.63, 10.252], [6.619, 6.899, 5.662], [9.957, 2.183, 11.756], [10.28, 2.457, 10.196], [4.128, 4.32, 15.386], [3.594, 10.123, 8.085], [2.75, 7.057, 5.825], [8.39, 4.939, 11.198], [6.028, 5.006, 10.108], [7.276, 9.72, 11.283], [6.418, 1.572, 5.084], [9.166, 7.465, 5.23], [8.536, 1.425, 11.937], [3.431, 10.082, 6.478], [10.021, 4.987, 5.719], [7.791, 7.989, 5.944], [2.642, 0.963, 6.114], [6.151, 4.342, 5.11], [6.517, 0.387, 7.429], [2.937, 7.373, 10.86], [1.979, 6.783, 9.704], [3.033, 9.972, 9.618], [4.664, 1.934, 10.55], [9.66, 3.036, 7.64], [7.476, 5.714, 10.101], [9.029, 7.041, 8.391], [10.364, 6.546, 5.86], [6.956, 3.012, 5.654], [6.589, 1.735, 8.314], [8.534, 3.008, 5.257], [9.867, 3.431, 6.065], [9.426, 5.958, 13.535], [7.987, 8.302, 11.739], [7.341, 9.453, 5.391], [5.736, 7.863, 22.735], [8.128, 9.612, 20.728], [2.928, 0.862, 22.683], [4.955, 4.332, 17.204], [5.407, 2.613, 20.924], [9.545, 0.859, 21.213], [5.736, 0.863, 22.736], [2.879, 9.613, 20.726], [0.566, 8.187, 16.612], [3.877, 2.467, 17.087], [1.304, 4.457, 15.259], [2.587, 2.604, 18.666], [0.211, 4.365, 16.921], [6.88, 9.612, 22.313], [1.596, 8.098, 18.592], [8.122, 2.492, 18.542], [4.294, 7.862, 21.209], [4.518, 9.569, 17.176], [2.84, 9.698, 18.52], [0.249, 1.136, 15.067], [8.919, 5.724, 16.706], [5.407, 6.112, 20.923], [2.878, 2.614, 20.726], [0.486, 0.859, 22.739], [2.878, 6.116, 20.726], [6.27, 5.76, 17.846], [8.177, 4.363, 22.687], [8.136, 6.191, 18.528], [1.632, 6.11, 22.314], [5.736, 4.364, 22.737], [0.157, 9.611, 20.926], [7.078, 0.563, 18.108], [6.881, 6.112, 22.314], [1.631, 2.61, 22.313], [9.39, 2.623, 17.049], [6.881, 2.611, 22.314], [0.486, 4.36, 22.741], [2.927, 4.362, 22.682], [5.541, 1.112, 15.267], [4.073, 7.821, 19.107], [8.128, 2.613, 20.729], [5.337, 7.677, 17.425], [9.563, 8.08, 15.198], [2.928, 7.863, 22.685], [9.544, 7.86, 21.214], [4.295, 4.363, 21.209], [4.135, 0.897, 19.07], [8.975, 4.368, 19.045], [3.757, 6.269, 17.066], [2.44, 6.236, 18.664], [0.156, 6.11, 20.927], [5.862, 1.388, 11.603], [1.415, 4.374, 18.688], [9.369, 7.751, 19.069], [0.156, 2.611, 20.928], [5.335, 1.01, 17.219], [3.978, 4.349, 19.002], [1.416, 2.604, 16.967], [0.488, 7.86, 22.738], [1.633, 9.609, 22.312], [9.544, 4.36, 21.214], [9.65, 9.681, 17.158], [8.177, 7.863, 22.688], [8.177, 0.861, 22.686], [4.428, 9.609, 13.501], [8.361, 9.576, 18.645], [4.296, 0.864, 21.21], [0.248, 0.923, 17.103], [5.406, 9.613, 20.923], [6.388, 2.947, 17.61], [8.128, 6.114, 20.728], [1.589, 7.567, 14.979], [4.627, 0.977, 13.622], [2.675, 1.506, 14.034], [2.644, 2.946, 15.422], [1.025, 6.243, 17.143], [0.126, 7.74, 13.539], [2.778, 5.899, 15.235], [6.381, 7.564, 15.67], [2.778, 8.533, 13.737], [6.984, 8.119, 18.408], [7.324, 7.705, 13.101], [5.534, 8.027, 13.931], [9.386, 0.916, 19.094], [8.243, 6.786, 15.002], [0.733, 9.524, 11.525], [3.984, 6.951, 14.042], [1.733, 9.872, 16.722], [1.558, 0.832, 18.778], [9.553, 8.565, 12.003]]}, "run_times": ["melt and quench of 2 cells with the learned potential PET-MAD, 64 runs (162 atoms): 2,001 to 4,975 s each on 4 vCPUs (AMD EPYC, Intel Xeon).", "r²SCAN relaxation, 128 runs (162 atoms): 108 to 693 s each on 16 vCPUs (AMD EPYC, Intel Xeon).", "HSE06 single point, 4 runs (162 atoms): 415 to 692 s each on 16 vCPUs (AMD EPYC)."]}